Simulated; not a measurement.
{"formula": "Ni2ZnAs", "space_group": "P2_1/c", "property": "relaxed structure and formation energy", "method": {"name": "r²SCAN", "program": "dft", "known_error": "On compounds other than oxides and halides in our tests, it missed measured formation enthalpies by 0.06 eV per atom and volumes by 1.6% on average. Its competing phases and elements may have used any of our builds. Put on one zero, their energies agreed within 0.13 meV per atom in nine of ten, but about one magnetic run in fifty ended in another state."}, "notes": ["DFT took every step of the relaxation. No distortion of lower symmetry was looked for, except any that an order of spins or orbitals brings, so the crystal may be unstable against one.", "The hull is built from a list of measured and predicted phases of these elements, in the same method. Most of those were relaxed by a learned potential and then loosely by DFT, which in a few left the potential's cell as it was.", "In our tests the cohesive energies of 22 transition metals missed by 0.4 eV per atom on average, and a compound carries its elements' errors in proportion.", "The states at the Fermi level are averaged over about 0.1 eV.", "A label such as Ni1 counts that element's sites, in the structure's order.", "Our list of phases has no other structure of this formula, so none was compared."], "caution": "Some of these results are doubtful; see the notes after them.", "structure": {"cell": {"a": 6.758, "b": 5.79, "c": 5.421, "beta": 91.1}, "sites": [["Ni", "4e", 0.0866, 0.1957, 0.4898], ["Ni", "4e", 0.3477, 0.6749, 0.0057], ["Zn", "4e", 0.3817, 0.1203, 0.1951], ["As", "4e", 0.1472, 0.5584, 0.316]], "relaxed_in": "r²SCAN", "before_relaxation": {"source": "a calculated one from the Alexandria database", "space_group": "P2_1/c", "cell": {"a": 6.842, "b": 5.801, "c": 5.541, "beta": 91.14}, "sites": [["Ni", "4e", 0.0879, 0.1941, 0.4895], ["Ni", "4e", 0.3463, 0.6715, 0.0063], ["Zn", "4e", 0.3827, 0.1228, 0.1935], ["As", "4e", 0.145, 0.5606, 0.3158]]}}, "values": {"formation_energy_eV_per_atom": -0.204, "energy_above_hull_meV_per_atom": 76, "cohesive_energy_eV_per_atom": 3.62, "band_gap_eV": 0.0, "states_at_fermi_level_per_eV_per_atom": 0.39, "unenhanced_sommerfeld_coefficient_mJ_per_K2_per_mol_of_atoms": 0.92, "density_g_per_cm3": 8.07, "volume_Å3_per_atom": 13.25, "magnetic_order": "none", "dimensions_of_bonding": 3, "is_polar": false, "nearest_neighbours_Å": {"Ni–As": 2.28, "Ni–Zn": 2.41}, "neighbours": {"Ni1": "4 As at 2.33 to 2.40 Å, 2 Zn at 2.50 and 2.62 Å and 4 Ni (1 at 2.55 and 3 at 2.78 Å)", "Ni2": "2 As at 2.28 and 2.29 Å, 4 Zn (3 at 2.41 to 2.45 and 1 at 2.78 Å) and 5 Ni at 2.78 to 2.94 Å", "Zn": "6 Ni at 2.41 to 2.78 Å, 1 As at 2.77 Å and 3 Zn (1 at 3.02 and 2 at 3.10 Å) [1 more As at 3.07 Å]", "As": "6 Ni at 2.28 to 2.40 Å and 1 Zn at 2.77 Å"}, "lowest_mixture_of_other_formulas": [{"formula": "Ni11As8", "space_group": "P4_12_12", "share_of_atoms": 0.516, "formation_energy_eV_per_atom": -0.309, "structure_is_from": "the Materials Project"}, {"formula": "NiZn", "space_group": "P4/mmm", "share_of_atoms": 0.402, "formation_energy_eV_per_atom": -0.254, "structure_is_from": "the Materials Project"}, {"formula": "Zn3As2", "space_group": "I4_1/acd", "share_of_atoms": 0.082, "formation_energy_eV_per_atom": -0.221, "structure_is_from": "the Materials Project"}], "energy_above_that_mixture_meV_per_atom": 76}, "notes_on_the_results": {"notes": ["Through its 4 As, Ni1 shares edges with 5 Ni, and corners with 10 Ni (Ni–As–Ni 74 to 150°). Through its 2 As, Ni2 shares an edge with 1 Ni, and corners with 8 Ni (Ni–As–Ni 74 to 150°). That count leaves out Zn.", "Started from a learned potential's guess instead, DFT relaxes the crystal into another form, which isn't clearly lower.", "The formation energy is relative to ferromagnetic fcc Ni, hcp Zn and black As (not its usual form).", "No lower state came from starting with parallel spins."]}, "run_times": {"relaxation_and_ground_state": ["The learned potential PET-OMat, first guess at the structure, which DFT may not use (16 atoms): 9 s on 4 vCPUs (AMD EPYC).", "r²SCAN single point, 4 runs (16 atoms): from 36 s (160 k-points, light settings) to 53 s (48 k-points, spin-polarised) on 4 vCPUs (Intel Xeon), summing to 2.8 min.", "r²SCAN single point, 12 runs (16 atoms): from 15 s (160 k-points, spin-polarised, light settings) to 51 s (420 k-points) on 16 vCPUs (Intel Xeon), summing to 5.6 min.", "r²SCAN relaxation, 3 runs (16 atoms): from 18 s (72 k-points, 5 steps) to 40 s (200 k-points, 6 steps) on 16 vCPUs (Intel Xeon), summing to 97 s.", "r²SCAN single point with band energies (16 atoms, 240 k-points, bands at 303 k-points): 41 s on 16 vCPUs (Intel Xeon).", "Together these used 2.3 vCPU-hours."]}}